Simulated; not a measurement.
{"formula": "GdZnPO", "space_group": "R-3m", "property": "lattice thermal conductivity", "of": {"temperature_K": 300}, "method": {"name": "the phonons' Boltzmann equation with three-phonon, four-phonon and isotope scattering but none by spins, and wave-like tunnelling between branches, on forces from r²SCAN", "program": "The DFT code, phono3py 4.13 and FourPhonon 1.3, with our own scripts for the force constants", "known_error": "In our test of r²SCAN near 300 K on 44 crystals that are bonded in three dimensions, it lay typically 13% above single crystals' measured values and 50% above polycrystals', and one in ten was off by a factor of 2. None of those was a metal or a magnet, or held hydrogen."}, "notes": ["The crystal is taken as perfectly ordered, and any mixing of its elements on one kind of site, as in a solid solution, would usually lower the conductivity, and greatly if their masses differ widely.", "The conductivity is a mean over directions, for the perfect lattice as it is at 0 K, whether or not that survives to this temperature.", "The force constants were fitted to the forces in 54 randomly displaced supercells, with Born charges found by perturbation theory with PBEsol, on the crystal as relaxed in that.", "The strongest bonds set the cubic forces' share, which says little of a loosely held atom.", "The carriers' medians are weighted by the heat that each mode carries, and that of the free path needn't be the product of the other two. These medians follow whichever modes still carry the heat, so more scattering can raise them.", "Branches are counted from the lowest at each wavevector.", "The phonons' mesh has 1,521 wavevectors, and a listed mode's share of the heat is that of all its equivalent wavevectors together. The modes nearest Γ also stand for the longer waves that the mesh misses, so their shares, and those of the lowest frequencies, depend on the mesh.", "Tunnelling between branches is in the conductivity, and is left out of the shares of the heat and of the medians.", "The heat capacity and the diffusivity too are the vibrations' alone.", "Wavevectors q are in the reciprocal axes of the conventional cell.", "The remaining notes are on the crystal's structure and ground state.", "The gap in r²SCAN is typically 20 to 30% too narrow, by our tests.", "r²SCAN can choose the wrong magnetic order, or give one to a crystal that really has none."], "caution": "The crystal's structure or ground state is in some doubt; see the notes after the results.", "structure": {"cell": {"a": 3.91, "c": 30.517}, "sites": [["Gd", "6c", 0, 0, 0.1196], ["Zn", "6c", 0, 0, 0.3037], ["P", "6c", 0, 0, 0.387], ["O", "6c", 0, 0, 0.1946]], "relaxed_in": "r²SCAN", "starting_structure": "a calculated one from the Materials Project"}, "values": {"conductivity_W_per_m_K": 8.4, "conductivity_by_axis_W_per_m_K": {"a": 9.9, "b": 9.9, "c": 5.4}, "isotopically_pure_conductivity_W_per_m_K": 8.6, "conductivity_in_100_nm_grains_W_per_m_K": 4.6, "conductivity_by_axis_within_one_100_nm_grain_W_per_m_K": {"a": 5.6, "b": 5.6, "c": 2.6}, "frequency_below_which_heat_is_carried_in_100_nm_grains_cm-1": {"50%": 78, "90%": 137}, "percent_of_heat_by_the_lowest_three_branches_in_100_nm_grains": 65, "lattice_thermal_diffusivity_mm2_per_s": 3.9, "isochoric_heat_capacity_MJ_per_m3_K": 2.17, "heat_carriers": {"median_free_path_nm": 69, "median_speed_km_per_s": 2.6, "median_lifetime_ps": 28, "percent_of_heat_capacity_that_carries_half_the_heat": 0.76}, "frequency_below_which_heat_is_carried_cm-1": {"50%": 51, "90%": 116}, "percent_of_heat_by_frequency_cm-1": {"0 to 20": 4, "20 to 40": 24, "40 to 60": 30, "60 to 80": 13, "80 to 100": 13, "100 to 120": 7, "120 to 140": 4, "over 140": 5}, "percent_of_heat_by_branch": {"1": 26, "2": 27, "3": 25, "4": 4, "5": 4, "6": 2, "7 to 24": 12}, "modes_that_carry_the_most_heat": [{"branch": 3, "at": "q = (1/13, 0, 0)", "equivalent_wavevectors": 6, "frequency_cm-1": 40, "speed_km_per_s": 5.2, "lifetime_ps": 66, "percent_of_heat": 5.6}, {"branch": 3, "at": "q = (0, 1/13, 1/3)", "equivalent_wavevectors": 6, "frequency_cm-1": 44, "speed_km_per_s": 5.0, "lifetime_ps": 66, "percent_of_heat": 4.4}, {"branch": 2, "at": "q = (1/13, 0, 0)", "equivalent_wavevectors": 6, "frequency_cm-1": 22, "speed_km_per_s": 2.8, "lifetime_ps": 150, "percent_of_heat": 3.8}, {"branch": 1, "at": "q = (1/13, 0, 1/3)", "equivalent_wavevectors": 6, "frequency_cm-1": 25, "speed_km_per_s": 2.8, "lifetime_ps": 170, "percent_of_heat": 3.6}, {"branch": 1, "at": "q = (1/13, 0, 0)", "equivalent_wavevectors": 6, "frequency_cm-1": 22, "speed_km_per_s": 2.9, "lifetime_ps": 92, "percent_of_heat": 2.4}, {"branch": 3, "at": "q = (1/13, 0, 1/3)", "equivalent_wavevectors": 6, "frequency_cm-1": 43, "speed_km_per_s": 4.9, "lifetime_ps": 38, "percent_of_heat": 2.4}, {"branch": 2, "at": "q = (1/13, 0, 1/3)", "equivalent_wavevectors": 6, "frequency_cm-1": 25, "speed_km_per_s": 3.0, "lifetime_ps": 93, "percent_of_heat": 2.1}, {"branch": 3, "at": "q = (0, 0, 1/3)", "equivalent_wavevectors": 2, "frequency_cm-1": 19, "speed_km_per_s": 5.2, "lifetime_ps": 180, "percent_of_heat": 2.0}], "heat_capacity_weighted_anharmonic_linewidth_percent_of_frequency": 1.8, "cubic_forces_at_classical_thermal_displacements_percent_of_harmonic": 17, "four_phonon_percent_of_heat_carrying_phonons_scattering": 7, "tunnelling_percent_of_conductivity": 2}, "ground_state": {"method": "r²SCAN", "program": "dft", "energy_above_hull_meV_per_atom": 0, "magnetic_order": "antiferromagnetic"}, "notes_on_the_results": {"notes": ["The forces are those of the antiferromagnetic state that was calculated, at 0 K. Its spins then have less symmetry than the crystal, so the fit averages the force constants over their domains, and misses the harmonic forces by 1.3%. Heat that the spins carry is left out, and so is their scattering of phonons. That scattering would lower the lattice's part, above all where the spins are disordered. In our test at 300 K, MnF₂, MnO and MnTe, and NiO and Fe₂O₃ with a U, came out at 0.7 to 1.4 times their measured conductivities, but Cr₂O₃ at 3.4 times.", "The conductivity would be 7% higher without four-phonon scattering, and 1% lower in the relaxation-time approximation.", "Our own correction for the longest sound waves, which phono3py's mesh samples poorly, gives 12% of the conductivity.", "The grains' walls are taken to scatter every phonon. The conductivity in grains includes 0.16 W/(m K) of tunnelling, which was calculated again with the walls' scattering added to the modes' widths. The values by axis within one grain include tunnelling.", "By the fitted force constants, the lowest optical mode at Γ is 78 cm⁻¹, moving the atoms mostly perpendicular to c, with 43% of its kinetic energy on Zn, 39% on Gd and 18% on P; and the lowest mode of the waves that double the cell, at q = (0, 0, 3/2), is 37 cm⁻¹, moving the atoms mostly perpendicular to c, with 76% of its kinetic energy on Gd and 11% on Zn. Under 40 cm⁻¹ the fit can be off by tens of cm⁻¹, and can hide a weak instability. A mode can be low because its atoms are heavy, so these shares needn't show which atom is held most loosely.", "A separate calculation of its harmonic spectrum, by frozen waves, found no imaginary mode at its own wavevectors.", "The remaining notes are on the crystal's structure and ground state.", "Learned potentials relaxed some other structures of this formula and put them higher, and DFT didn't calculate them, so one may still be lower."]}, "run_times": {"this_property": ["Drawing of randomly displaced supercells: 1 s on 4 vCPUs (Intel Xeon).", "r²SCAN single point, 58 runs (spin-polarised): from 25 s (48 atoms, 10 k-points) to 2.7 min (80 atoms, 24 k-points) on 16 vCPUs (AMD EPYC), summing to 50 min.", "PBEsol single point (16 atoms, 36 k-points, spin-polarised): 13 s on 4 vCPUs (AMD EPYC).", "PBEsol single point (16 atoms, 160 k-points, spin-polarised): 11 s on 16 vCPUs (AMD EPYC).", "PBEsol relaxation (16 atoms, 80 k-points, spin-polarised, 6 steps): 14 s on 16 vCPUs (AMD EPYC).", "PBEsol single point with band energies, 2 runs (16 atoms, 160 k-points, spin-polarised): 12 s (bands at 10 k-points) and 24 s (bands at 138 k-points) on 16 vCPUs (AMD EPYC).", "PBEsol DFPT permittivity and Born charges with their ground state (16 atoms, 160 k-points, further k-points of its own for the field's response, spin-polarised): 88 s on 16 vCPUs (AMD EPYC).", "phono3py and FourPhonon, phonon Boltzmann transport with three-phonon scattering and randomly sampled four-phonon processes, after a fit of force constants to given forces (8 atoms, 1,521 three-phonon q-points): 3.2 min on 16 vCPUs (AMD EPYC).", "Together these used 15 vCPU-hours."]}}